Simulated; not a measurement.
{"formula": "In", "space_group": "Fmmm", "property": "Bader charges", "method": {"name": "r²SCAN, with Bader's analysis of the density", "program": "our DFT code", "known_error": "In our tests on over 100 crystals, our DFT code's and VASP's mean charges of an element differed by 0.01 e in the median, and by about 0.3 e at most, in perchlorates, where our DFT code's match a calculation with all the electrons."}, "notes": ["A Bader charge is not an oxidation state: in a salt it's usually smaller, and in an alloy it also counts how the atoms share the space.", "Our own script averages the atoms' charges, and gives any maximum of the density on a bond between two like atoms of a non-metal or metalloid to those atoms.", "Electrons between the atoms, as in an electride, count as an atom's unless the density has a maximum there."], "caution": "The crystal's structure or ground state is in some doubt; see the notes after the results.", "structure": {"cell": {"a": 3.204, "b": 5.66, "c": 11.78}, "sites": [["In", "8i", 0, 0, 0.1294]], "relaxed_in": "r²SCAN", "starting_structure": "a calculated one from the Open Quantum Materials Database"}, "values": {"mean_charges_e": {"In": 0.0}, "mean_basin_volumes_Å3": {"In": 26.7}}, "ground_state": {"method": "r²SCAN", "program": "our DFT code", "energy_above_hull_meV_per_atom": 0, "magnetic_order": "none"}, "notes_on_the_results": {"notes": ["The remaining notes are on the crystal's structure and ground state.", "The crystal's relaxation moved far from the starting structure."]}, "run_times": {"this_property": ["Our DFT code, r²SCAN single point with Bader charges (2 atoms, 4,116 k-points): 25 s on 4 vCPUs (Intel Xeon)."]}}